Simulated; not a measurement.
{"material": "amorphous Hf₀.₆Sc₀.₄O₁.₈ on GaN", "family": "amorphous insulators on GaN and silicon carbide", "design": {"channel": "GaN", "host": "Hf", "guest": "Sc", "share": 0.4, "nitrogen": 0}, "what": "one cell of amorphous Hf₀.₆Sc₀.₄O₁.₈", "formula": "Hf21Sc14O63", "method": "Quenched from the melt with the learned potential PET-MAD, which also gave the vibrations, and relaxed with its cell in r²SCAN (our DFT code). The gap with vibrations is from one snapshot, so its difference from the gap at rest is noisy. A gap is at Γ. It passes over one filled level for every 20 anions, and up to as many empty ones that are spread over fewer than ten atoms. The optical permittivity is from r²SCAN in VASP.", "check_against_measurements": {"summary": "Barriers for holes were compared with 18 photoemission values from three groups, mostly of simple oxides on GaN. A change of insulator within one group's values was 0.63 eV off, against 1.03 eV for predicting no change, but among the metal oxides alone it was hardly better than predicting no change. Barriers for electrons failed the same check (1.6 eV off, no better than no change), and oxynitrides, the interface's own dipole and the other properties are unchecked.", "properties": {"barrier for holes": {"bar": "missed, with an error in a change of 0.63 eV, where 0.5 was allowed and predicting no change gives 1.03", "least_change_taken_as_resolved": "0.65 eV"}}, "failed": {"barrier for electrons": "an error in a change of 1.63 eV, against a bar of 0.50 and 1.60 for predicting no change"}}, "caveats": ["The hybrid's gaps of these glasses can miss those of real films by about 2 eV either way. Silica's is 9.9 eV against a measured 8.9 (Afanas'ev and Stesmans, 2000), and MgO's barriers on GaN are 2.3 eV for holes and 0.1 for electrons, against a measured 1.2 and 2.8 (Supardan and colleagues, 2019)."], "caution": "Some of these results are doubtful; see the notes after them.", "quench_ps": 13.8, "partly_crystallised": false, "density_g_cm3": 6.975, "optical_permittivity_zz": 4.083, "gap_ev": {"r2scan": 4.497, "hse06": 5.663, "dielectric_dependent_pbe0": 6.38, "dielectric_dependent_pbe0_with_vibrations": 6.226}, "cations": {"Hf": {"anions_around": 6.095, "median_bond_angstrom": 2.095}, "Sc": {"anions_around": 6.0, "median_bond_angstrom": 2.131}}, "largest_force_left_ev_angstrom": 0.042, "structure_from_learned_potential": {"lattice_angstrom": [[10.885, 0.0, 0.0], [0.0, 10.885, 0.0], [0.0, 0.0, 10.885]], "sites_fractional": [["O", 0.9409, 0.0069, 0.3854], ["Sc", 0.9468, 0.4778, 0.0244], ["O", 0.7852, 0.1972, 0.4043], ["O", 0.1773, 0.5276, 0.3611], ["Hf", 0.6418, 0.7422, 0.0259], ["Sc", 0.6013, 0.4478, 0.2259], ["O", 0.9573, 0.6038, 0.1689], ["Sc", 0.7267, 0.3223, 0.918], ["O", 0.7542, 0.4697, 0.6197], ["O", 0.3019, 0.6172, 0.7692], ["Hf", 0.6084, 0.4495, 0.5117], ["O", 0.9472, 0.5917, 0.4309], ["O", 0.0815, 0.5751, 0.9401], ["O", 0.7596, 0.7285, 0.8872], ["O", 0.6141, 0.7007, 0.6569], ["Hf", 0.0879, 0.7159, 0.0891], ["Hf", 0.6979, 0.5809, 0.7852], ["Hf", 0.6141, 0.1586, 0.4784], ["O", 0.6524, 0.0499, 0.6277], ["Hf", 0.7505, 0.0554, 0.7882], ["O", 0.5913, 0.3255, 0.374], ["O", 0.1673, 0.7584, 0.2647], ["Sc", 0.1113, 0.6803, 0.4648], ["Hf", 0.9619, 0.1843, 0.4501], ["O", 0.9744, 0.8079, 0.9755], ["O", 0.2662, 0.6185, 0.1071], ["O", 0.5451, 0.6253, 0.8962], ["O", 0.3738, 0.8483, 0.7483], ["O", 0.9036, 0.286, 0.0443], ["Sc", 0.6763, 0.8578, 0.5588], ["O", 0.6402, 0.5637, 0.372], ["O", 0.9957, 0.2545, 0.2706], ["Hf", 0.2907, 0.1744, 0.3469], ["O", 0.5545, 0.2829, 0.6056], ["O", 0.4684, 0.8017, 0.0144], ["O", 0.6003, 0.414, 0.8139], ["O", 0.2986, 0.3672, 0.702], ["O", 0.8913, 0.6389, 0.7107], ["O", 0.1729, 0.0789, 0.742], ["Sc", 0.0873, 0.9878, 0.6081], ["Hf", 0.181, 0.4578, 0.8181], ["Hf", 0.086, 0.2297, 0.0944], ["Hf", 0.9425, 0.4902, 0.6104], ["O", 0.8203, 0.2241, 0.7968], ["O", 0.0902, 0.8503, 0.7356], ["O", 0.6504, 0.2803, 0.1038], ["Sc", 0.357, 0.9235, 0.0986], ["O", 0.7789, 0.0688, 0.16], ["Hf", 0.7979, 0.926, 0.3011], ["Sc", 0.9116, 0.9682, 0.0438], ["O", 0.0658, 0.0506, 0.1216], ["O", 0.8088, 0.4846, 0.9071], ["O", 0.5943, 0.1712, 0.8801], ["O", 0.6659, 0.5895, 0.127], ["O", 0.0997, 0.4189, 0.1416], ["O", 0.1431, 0.1052, 0.4338], ["O", 0.02, 0.3831, 0.7409], ["Sc", 0.7841, 0.6434, 0.2816], ["Hf", 0.1026, 0.9391, 0.3061], ["O", 0.2277, 0.8105, 0.9825], ["O", 0.8205, 0.435, 0.2548], ["O", 0.5056, 0.0186, 0.1696], ["Hf", 0.2817, 0.4686, 0.5417], ["O", 0.2826, 0.9892, 0.2705], ["O", 0.3357, 0.0337, 0.9595], ["O", 0.7786, 0.7852, 0.4177], ["O", 0.2615, 0.2435, 0.176], ["Hf", 0.6168, 0.0949, 0.0559], ["Sc", 0.4688, 0.9346, 0.3515], ["O", 0.9633, 0.1243, 0.6224], ["O", 0.7058, 0.9665, 0.9535], ["O", 0.4435, 0.1095, 0.4218], ["O", 0.9961, 0.3645, 0.4789], ["O", 0.49, 0.8446, 0.5129], ["Sc", 0.4764, 0.2996, 0.7671], ["O", 0.4568, 0.5226, 0.5804], ["Hf", 0.3286, 0.648, 0.2866], ["O", 0.6477, 0.9862, 0.3924], ["Sc", 0.8096, 0.2552, 0.2133], ["O", 0.9661, 0.8575, 0.205], ["O", 0.4322, 0.7862, 0.2535], ["O", 0.298, 0.3275, 0.4373], ["O", 0.3315, 0.4571, 0.9451], ["O", 0.8129, 0.8973, 0.6944], ["Hf", 0.0074, 0.4537, 0.3076], ["Hf", 0.9242, 0.7951, 0.797], ["Sc", 0.0131, 0.1959, 0.7927], ["Hf", 0.2464, 0.9361, 0.837], ["O", 0.4199, 0.4899, 0.2327], ["Hf", 0.3659, 0.6551, 0.9362], ["O", 0.1162, 0.8608, 0.4756], ["O", 0.1259, 0.5529, 0.6129], ["O", 0.3088, 0.6662, 0.4832], ["O", 0.1317, 0.2904, 0.9245], ["Hf", 0.4282, 0.7181, 0.6306], ["O", 0.9316, 0.031, 0.8707], ["Sc", 0.2875, 0.4255, 0.1178], ["O", 0.7352, 0.8082, 0.1733]]}, "structure_after_r2scan": {"lattice_angstrom": [[10.712, 0.083, 0.142], [0.083, 11.2, 0.277], [0.142, 0.277, 10.695]], "sites_fractional": [["O", 0.9331, 0.0054, 0.393], ["Sc", 0.9244, 0.4846, 0.0396], ["O", 0.7835, 0.1954, 0.4055], ["O", 0.1793, 0.5253, 0.3496], ["Hf", 0.6433, 0.74, 0.03], ["Sc", 0.6111, 0.4458, 0.2285], ["O", 0.9587, 0.6097, 0.178], ["Sc", 0.7151, 0.325, 0.9088], ["O", 0.7511, 0.4632, 0.6233], ["O", 0.2994, 0.6123, 0.7602], ["Hf", 0.6058, 0.4324, 0.5212], ["O", 0.9406, 0.5819, 0.4262], ["O", 0.0505, 0.5979, 0.9236], ["O", 0.7594, 0.7297, 0.8824], ["O", 0.6063, 0.6969, 0.6534], ["Hf", 0.0814, 0.7284, 0.0978], ["Hf", 0.6935, 0.5822, 0.7837], ["Hf", 0.611, 0.1533, 0.4831], ["O", 0.669, 0.0344, 0.6313], ["Hf", 0.798, 0.0553, 0.7663], ["O", 0.5892, 0.3215, 0.3781], ["O", 0.1692, 0.7646, 0.2684], ["Sc", 0.1041, 0.6779, 0.4531], ["Hf", 0.9614, 0.179, 0.4518], ["O", 0.9653, 0.8205, 0.9821], ["O", 0.2605, 0.6269, 0.1033], ["O", 0.5438, 0.6232, 0.9092], ["O", 0.3818, 0.8172, 0.7692], ["O", 0.9122, 0.2911, 0.042], ["Sc", 0.6665, 0.8571, 0.5603], ["O", 0.6506, 0.5481, 0.3778], ["O", 0.0039, 0.2566, 0.2736], ["Hf", 0.2865, 0.1736, 0.349], ["O", 0.5505, 0.2679, 0.6151], ["O", 0.4694, 0.8048, 0.0125], ["O", 0.588, 0.4248, 0.8008], ["O", 0.287, 0.3711, 0.7004], ["O", 0.8815, 0.6285, 0.7033], ["O", 0.1744, 0.0628, 0.7141], ["Sc", 0.0502, 0.9571, 0.6215], ["Hf", 0.1778, 0.4667, 0.8184], ["Hf", 0.093, 0.2348, 0.0883], ["Hf", 0.9375, 0.4822, 0.6101], ["O", 0.8085, 0.226, 0.7958], ["O", 0.1074, 0.8312, 0.7503], ["O", 0.6569, 0.2809, 0.1076], ["Sc", 0.3574, 0.9285, 0.0923], ["O", 0.785, 0.0704, 0.1614], ["Hf", 0.7973, 0.9239, 0.2996], ["Sc", 0.9202, 0.9836, 0.0406], ["O", 0.0706, 0.0602, 0.1357], ["O", 0.7947, 0.4839, 0.9127], ["O", 0.5573, 0.2024, 0.9029], ["O", 0.6799, 0.5936, 0.1337], ["O", 0.0947, 0.423, 0.1283], ["O", 0.1373, 0.0962, 0.4324], ["O", 0.0182, 0.3852, 0.7486], ["Sc", 0.7855, 0.6466, 0.2918], ["Hf", 0.1026, 0.9442, 0.3112], ["O", 0.223, 0.8214, 0.9866], ["O", 0.8298, 0.4288, 0.2367], ["O", 0.5091, 0.0169, 0.1596], ["Hf", 0.2761, 0.4642, 0.5312], ["O", 0.2863, 0.9916, 0.2722], ["O", 0.331, 0.0326, 0.9456], ["O", 0.774, 0.7837, 0.4234], ["O", 0.2661, 0.2543, 0.1773], ["Hf", 0.6228, 0.1036, 0.05], ["Sc", 0.4664, 0.9385, 0.3478], ["O", 0.9477, 0.1204, 0.632], ["O", 0.7292, 0.9964, 0.939], ["O", 0.4427, 0.1087, 0.4204], ["O", 0.9911, 0.3558, 0.4836], ["O", 0.4794, 0.8479, 0.5171], ["Sc", 0.4623, 0.3069, 0.7787], ["O", 0.4518, 0.5172, 0.5703], ["Hf", 0.3343, 0.6544, 0.2786], ["O", 0.6463, 0.9855, 0.3963], ["Sc", 0.816, 0.2496, 0.2089], ["O", 0.9684, 0.8627, 0.2097], ["O", 0.4375, 0.791, 0.2549], ["O", 0.2831, 0.3183, 0.4413], ["O", 0.3198, 0.4684, 0.9466], ["O", 0.8755, 0.8936, 0.7], ["Hf", 0.0092, 0.4473, 0.3075], ["Hf", 0.9467, 0.7519, 0.8128], ["Sc", 0.048, 0.1993, 0.7816], ["Hf", 0.2514, 0.9333, 0.8263], ["O", 0.4276, 0.5001, 0.2299], ["Hf", 0.3644, 0.6711, 0.9267], ["O", 0.101, 0.8499, 0.4824], ["O", 0.1212, 0.5509, 0.6056], ["O", 0.3042, 0.6628, 0.4734], ["O", 0.1526, 0.2846, 0.9154], ["Hf", 0.4198, 0.7056, 0.6241], ["O", 0.9718, 0.0629, 0.8811], ["Sc", 0.286, 0.4365, 0.1259], ["O", 0.7322, 0.8128, 0.1731]]}, "notes_on_the_results": {"known_limit": "Against 12 measured cases on GaN and SiC, ten of this method's conduction edges were within about 0.8 eV, as often high as low. MgO's was about 3 eV too low, and that of an oxide of Al and Ti 1.5 eV too high. So a change in the barrier for electrons between insulators was no better than predicting none. "}, "run_times": ["r²SCAN and HSE06 on the channel's crystal in our DFT code (4 atoms): 11 s on 16 vCPUs (Intel Xeon).", "melt, quench and vibrations of the glass with PET-MAD, 6 runs (98 atoms): 1,134 to 1,281 s each on 4 vCPUs (Intel Xeon).", "r²SCAN relaxation of the glass in our DFT code, 6 runs (98 atoms): 154 to 332 s each on 16 vCPUs (AMD EPYC, Intel Xeon).", "levels of the glass in our DFT code, once with HSE06 and twice with dielectric-dependent PBE0, 6 runs (98 atoms): 350 to 711 s each on 16 vCPUs (AMD EPYC, Intel Xeon).", "melt and quench of the insulator on the channel with PET-MAD, 10 runs (289 atoms): 847 to 1,602 s each on 16 vCPUs (AMD EPYC, Intel Xeon).", "r²SCAN relaxation of the stack in our DFT code, 10 runs (379 atoms): 498 to 1,521 s each on 16 vCPUs (AMD EPYC)."]}